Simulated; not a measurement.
{"formula": "ZrSe2", "space_group": "P-3m1", "property": "point defect", "of": {"defect": "interstitial Li"}, "method": {"name": "HSE06 supercell at one k-point, with the atoms held where r²SCAN+rVV10 left them after a search in PBEsol, and corrected for its size", "program": "VASP 6.6.1, with our DFT code for the band gap and the permittivities, and pydefect 0.10.1 for the correction", "known_error": "This sort of defect wasn't checked systematically, but donors' levels deeper than 0.1 eV were 0.3 eV from measured ones on average, and anion vacancies' 0.5 eV."}, "notes": ["Charges from +1 to −1 were calculated, in a supercell of 54 atoms whose images lie 11.4 Å apart. There, at one mean-value k-point, away from Γ, VASP relaxed seven defect structures with PBEsol, and then, with r²SCAN+rVV10, the best at each charge that the defect held. A relaxation stops, often at its first step in the second functional, once it is predicted to gain under 4 meV more in the first or 8 meV in the second, and that gain is counted. One that runs out of steps may have up to 50 meV left. The size correction (after Kumagai and Oba) uses a static permittivity of 7 to 58 by axis.", "Only the nearest neighbours are listed, so longer bonds may be left out.", "A shallow level's depth isn't the hybrid's own, since the model takes its mass and permittivity from the study in r²SCAN."], "caution": "Some of these results are doubtful; see the notes after them.", "values": {"host_band_gap_eV": 0.96, "stable_charges": [1, 0], "transition_levels": [{"charges": "+1/0", "above_valence_band_eV": 0.96, "below_conduction_band_eV": 0.0, "kind": "shallow donor"}]}, "structure": {"cell": {"a": 3.788, "c": 6.183}, "sites": [["Zr", "1a", 0, 0, 0], ["Se", "2d", "1/3", "2/3", 0.2537]], "relaxed_in": "r²SCAN+rVV10", "starting_structure": "a calculated one from the Materials Project"}, "ground_state": {"method": "r²SCAN+rVV10", "program": "our DFT code", "energy_above_hull_meV_per_atom": 0, "magnetic_order": "none"}, "notes_on_the_results": {"notes": ["VASP then ran HSE06 on two of the defect's structures and on the perfect cell, with the atoms held. Those are the states that were stable in r²SCAN or might become so, and the hybrid hasn't tested any other charge. The valence-band top is the perfect cell's highest level, moved by r²SCAN's step from its k-point to the true top, and the gap of 1.0 eV is HSE06's by our DFT code.", "As the Fermi level rises through the gap, the defect's charge goes from +1 to 0. (+1/0) is shallow: no deeper state of its electron was found, and a hydrogen-like model with a calculated band mass of 0.52 free-electron masses binds it by under 0.01 eV. No negative state was found to be stable in the gap.", "Counting from the valence-band top, the study from r²SCAN+rVV10's energies, in the same gap, has (+1/0) shallow, under 0.01 eV from the conduction-band bottom by a hydrogen-like model.", "At a charge of +1, it has 6 Se at 2.66 to 2.69 Å.", "In HSE06 some of the charge is in a band at a charge of 0, so that state is left out.", "These further numbers aren't settled. A state at a charge of 0 isn't counted, since some of the charge is in a band. If it is counted, then by HSE06's own states, at +1 and 0, (+1/0) lies 0.20 eV inside the conduction band. The energy of so spread an electron depends on the cell. At its one k-point, the perfect crystal's lowest empty level lies 0.30 eV above the conduction-band bottom, and the electron gains up to 0.09 eV by exchange with itself.", "The remaining notes are on the crystal's structure and ground state.", "At its size, the gap in r²SCAN+rVV10 is typically 20 to 40% too narrow, by our tests, and can be under half the real one."]}, "run_times": {"this_property": ["Our DFT code, r²SCAN single point, 2 runs (3 atoms): 5 s (144 k-points) and 7 s (576 k-points) on 4 vCPUs (Intel Xeon).", "Our DFT code, r²SCAN single point with band energies, 4 runs (3 atoms): from 4 s (320 k-points, bands at 12 k-points) to 9 s (320 k-points, bands at 33 k-points) on 4 vCPUs, summing to 25 s.", "Our DFT code, HSE06 single point with band energies (3 atoms, 240 k-points, bands at 3 k-points): 26 s on 16 vCPUs (AMD EPYC).", "Our DFT code, r²SCAN DFPT Γ-point phonons, permittivity and Born charges with their ground state (3 atoms, 320 k-points, 1,352-point k-mesh for the density and further k-points of its own for the field's response): 45 s on 4 vCPUs (AMD EPYC).", "pydefect, finite-size charge corrections, 8 runs: 2 to 4 s each on 4 vCPUs, summing to 23 s.", "Its runs, timed or not, include those on the perfect crystal, and the semilocal search for the defect's structures."]}}